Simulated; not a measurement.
{"formula": "La2Ni2Ga", "space_group": "Immm", "property": "plasma frequency and Fermi velocity", "method": {"name": "r²SCAN", "program": "The DFT code and BoltzTraP2 26.3.1", "known_error": "In our tests on 28 metals, its plasma frequencies missed the measured ones by 13% in the median and were mostly too high, most of all in the magnets Fe and FeSn, at 1.7 and 2.6 times the measured."}, "notes": ["BoltzTraP2 interpolated the bands from 313 irreducible k-points. The sums over the Fermi surface are at 300 K, without spin–orbit coupling. The plasma frequency is Drude's, unscreened. All electrons are taken to have one mean free path λ, which isn't calculated. Correlations that make electrons heavier are left out."], "caution": "The crystal's structure or ground state is in some doubt; see the notes after the results.", "values": {"plasma_frequency_eV": 3.46, "rms_fermi_velocity_1e5_m_per_s": 3.66, "resistivity_times_mean_free_path_1e-16_ohm_m2": 15.8, "lowest_plasma_frequency_eV": 3.37, "highest_plasma_frequency_eV": 3.52, "resistivity_times_mean_free_path_along_best_axis_1e-16_ohm_m2": 14.1, "resistivity_times_mean_free_path_along_worst_axis_1e-16_ohm_m2": 17.5}, "structure": {"cell": {"a": 4.353, "b": 5.474, "c": 8.588}, "sites": [["La", "4i", 0, 0, 0.2997], ["Ni", "4g", 0, 0.2544, 0], ["Ga", "2b", 0, 0.5, 0.5]], "relaxed_in": "r²SCAN", "starting_structure": "a calculated one from the Alexandria database"}, "ground_state": {"method": "r²SCAN", "program": "dft", "energy_above_hull_meV_per_atom": 24, "magnetic_order": "none"}, "notes_on_the_results": {"notes": ["The plasma frequency is 3.52 eV along b, 3.48 along a and 3.37 along c, with a root mean square of 3.46. On their own k-mesh, these sums have 0.70 states per eV and atom at the Fermi level.", "The resistivity times λ is 14.1 × 10⁻¹⁶ Ω m² along b, 16.1 along c and 17.5 along a, with a harmonic mean of 15.8.", "The remaining notes are on the crystal's structure and ground state.", "Another structure of this formula, one from Alexandria in space group C2/c, lies 11 meV per atom below the crystal."]}, "run_times": {"this_property": ["r²SCAN single point with band energies, 3 runs (5 atoms, 480 k-points): from 15 s (bands at 130 k-points) to 23 s (bands at 320 k-points) on 4 vCPUs (AMD EPYC), summing to 58 s.", "BoltzTraP2, band interpolation and Boltzmann transport, 2 runs (5 atoms, 5 bands): 3 s (130 irreducible k-points) and 4 s (313 irreducible k-points) on 4 vCPUs (AMD EPYC).", "Together these used 4.3 vCPU-minutes."]}}